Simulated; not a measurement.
{"formula": "SrLaFeRuO6", "space_group": "Pc", "property": "electric field gradients and quadrupole couplings", "method": {"name": "r²SCAN+U (U = 2.5 eV on Fe)", "program": "dft", "known_error": "In our tests on 74 crystals, none a known magnet or with a U, 83 quadrupole couplings lay typically 10% from the measured ones, but small ones can be far off, and in four salts with nearly degenerate d orbitals Fe's Mössbauer splittings were mostly 1.6 to 3 times too large."}, "notes": ["The gradients are for atoms at rest. Vzz is the tensor's principal value of largest size. A coupling is the size of eQVzz/h, for the isotope's tabulated quadrupole moment Q (Stone, IAEA, INDC(NDS)-0833, 2021). A site's number counts its element's sites in the structure's order.", "The gradients are those of the magnetic state, whose order, uneven filling of the orbitals or slight distortion can give a site a gradient or an asymmetry that the structure's symmetry forbids. Where it makes a site's atoms differ, the largest is given. An NQR line leaves out the hyperfine field of that order, which would split it.", "The remaining notes are on the crystal's structure and ground state.", "r²SCAN+U can choose the wrong magnetic order, or give one to a crystal that really has none."], "caution": "The crystal's structure or ground state is in some doubt; see the notes after the results.", "structure": {"cell": {"a": 5.558, "b": 5.549, "c": 9.713, "beta": 125.36}, "sites": [["Sr", "2a", 0, 0.2252, 0], ["La", "2a", 0.4952, 0.2844, 0.5031], ["Fe", "2a", 0.7474, 0.244, 0.2502], ["Ru", "2a", 0.2458, 0.2495, 0.7506], ["O", "2a", 0.001, 0.4752, 0.7826], ["O", "2a", 0.0768, 0.0311, 0.2863], ["O", "2a", 0.4352, 0.477, 0.2214], ["O", "2a", 0.4986, 0.0376, 0.7125], ["O", "2a", 0.5541, 0.262, 1.002], ["O", "2a", 0.927, 0.2425, 0.4993]], "relaxed_in": "r²SCAN+U (U = 2.5 eV on Fe)", "starting_structure": "a calculated one from the Materials Project"}, "values": {"sites": {"Sr": {"Vzz_1e21_V_per_m2": -3.98, "asymmetry": 0.55, "isotope": "87Sr", "quadrupole_coupling_size_MHz": 29.4, "highest_NQR_line_MHz": 4.78}, "La": {"Vzz_1e21_V_per_m2": -10.3, "asymmetry": 0.55, "Vzz_axis": "at 47° to its shortest bond (to O)", "isotope": "139La", "quadrupole_coupling_size_MHz": 51.6, "highest_NQR_line_MHz": 10.7}, "Fe": {"Vzz_1e21_V_per_m2": 2.69, "asymmetry": 0.14}, "Ru": {"Vzz_1e21_V_per_m2": 12.3, "asymmetry": 0.17, "isotope": "101Ru", "quadrupole_coupling_size_MHz": 137, "highest_NQR_line_MHz": 40.9}, "O1": {"Vzz_1e21_V_per_m2": 7.63, "asymmetry": 0.26, "isotope": "17O", "quadrupole_coupling_size_MHz": 4.72, "highest_NQR_line_MHz": 1.4}, "O2": {"Vzz_1e21_V_per_m2": 6.23, "asymmetry": 0.24, "isotope": "17O", "quadrupole_coupling_size_MHz": 3.86, "highest_NQR_line_MHz": 1.14}, "O3": {"Vzz_1e21_V_per_m2": 6.62, "asymmetry": 0.41, "isotope": "17O", "quadrupole_coupling_size_MHz": 4.1, "highest_NQR_line_MHz": 1.19}, "O4": {"Vzz_1e21_V_per_m2": 7.3, "asymmetry": 0.41, "isotope": "17O", "quadrupole_coupling_size_MHz": 4.52, "highest_NQR_line_MHz": 1.31}, "O5": {"Vzz_1e21_V_per_m2": 7.79, "asymmetry": 0.32, "isotope": "17O", "quadrupole_coupling_size_MHz": 4.82, "highest_NQR_line_MHz": 1.42}, "O6": {"Vzz_1e21_V_per_m2": 7.39, "asymmetry": 0.21, "isotope": "17O", "quadrupole_coupling_size_MHz": 4.58, "highest_NQR_line_MHz": 1.36}}}, "ground_state": {"method": "r²SCAN+U", "program": "dft", "energy_above_hull_meV_per_atom": 8, "magnetic_order": "antiferromagnetic"}, "notes_on_the_results": {"notes": ["The remaining notes are on the crystal's structure and ground state.", "Against the structure on which the magnetic orders were first compared, the lowest one's relaxation shifts atoms by up to 0.05 Å.", "The electrons with a U may settle in several states, and this is the lowest that a search found in this cell.", "The crystal has moments on Ru, which has no U, and in our tests on such compounds the gap in r²SCAN+U was typically a third of HSE06's.", "The ground state leaves out spin–orbit coupling, which is strong on Ru, and can change or remove the moments, and with them the order and any gap."]}, "run_times": {"this_property": ["r²SCAN+U single point with electric field gradients (40 atoms, 80 k-points, spin-polarised): 4.7 min on 16 vCPUs (AMD EPYC)."]}}